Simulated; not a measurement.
{"formula": "C10H15CaNO9P2", "space_group": "P-1", "property": "surface energy and band edges", "of": {"face": "(0 1 0)", "termination": "H, with O at 0.24 Å, 3 H at 0.62 Å, H2O2 at 0.89 Å, H at 1.05 Å, C2H at 1.23 Å and CaC4HO4 at 1.52 Å beneath it as cut"}, "method": {"name": "r²SCAN+rVV10 on a slab, with HSE06 for the band edges that are marked so", "program": "dft", "known_error": "In our tests on ten faces, ionisation energies were on average 0.4 eV off in HSE06 and 0.8 in r²SCAN, and up to 1.1 and 1.7 too low (MgO), and seven faces' affinities 0.3 and 0.4 eV off on average, and up to 0.9 and 1.2; the surface energy is untested."}, "notes": ["The band edges are the crystal's own, and leave out the face's states in the gap.", "Layers, chains or molecules can stay where the learned potential left them, with forces under the limit, so the outer atoms' moves are unsure.", "The slab is bare and stoichiometric. A learned potential (PET-OMat) chose its cut and starting positions, from which r²SCAN+rVV10 relaxed it, with its middle held. A reconstruction may have been missed.", "The remaining notes are on the crystal's structure and ground state.", "The gap in r²SCAN+rVV10 is typically 20 to 30% too narrow, by our tests."], "values": {"surface_energy_J_per_m2": 0.29, "ionisation_energy_eV": 6.97, "electron_affinity_eV": 3.22, "ionisation_energy_hse06_eV": 7.48, "electron_affinity_hse06_eV": 2.86, "gap_at_face_eV": 3.33, "filled_surface_states_above_valence_top_eV": 0.43, "tensile_surface_stress_averaged_over_directions_N_per_m": 0.1, "outer_atoms_move_out_from_slab_middle_A": {"H": 0.07}}, "structure": {"cell": {"a": 6.956, "b": 7.912, "c": 13.991, "alpha": 99.38, "beta": 94.17, "gamma": 101.75}, "sites": [["Ca", "2i", 0.0899, 0.248, 0.3842], ["C", "2i", 0.0251, 0.7415, 0.953], ["C", "2i", 0.0265, 0.2061, 0.9539], ["C", "2i", 0.098, 0.7926, 0.1277], ["C", "2i", 0.1132, 0.2718, 0.135], ["C", "2i", 0.2054, 0.6934, 0.9423], ["C", "2i", 0.273, 0.7343, 0.1173], ["C", "2i", 0.3279, 0.6888, 0.0242], ["C", "2i", 0.3962, 0.7092, 0.2041], ["C", "2i", 0.4223, 0.1634, 0.6312], ["C", "2i", 0.43, 0.9726, 0.7586], ["P", "2i", 0.1742, 0.2043, 0.6426], ["P", "2i", 0.427, 0.7691, 0.6722], ["O", "2i", 0.038, 0.0468, 0.6657], ["O", "2i", 0.0586, 0.2764, 0.217], ["O", "2i", 0.1211, 0.2638, 0.5495], ["O", "2i", 0.1839, 0.5604, 0.4194], ["O", "2i", 0.1918, 0.3567, 0.7326], ["O", "2i", 0.2326, 0.7165, 0.6078], ["O", "2i", 0.2976, 0.2838, 0.1177], ["O", "2i", 0.3931, 0.1807, 0.3802], ["O", "2i", 0.4492, 0.6343, 0.7378], ["N", "2i", 0.4646, 0.8731, 0.2809], ["H", "2i", 0.0552, 0.8327, 0.1993], ["H", "2i", 0.0655, 0.6083, 0.4131], ["H", "2i", 0.1654, 0.1662, 0.946], ["H", "2i", 0.2456, 0.6552, 0.8698], ["H", "2i", 0.2875, 0.4713, 0.7292], ["H", "2i", 0.2301, 0.6081, 0.4888], ["H", "2i", 0.2827, 0.9904, 0.7726], ["H", "2i", 0.3134, 0.6122, 0.2418], ["H", "2i", 0.3427, 0.912, 0.3073], ["H", "2i", 0.4086, 0.0498, 0.5732], ["H", "2i", 0.3945, 0.3129, 0.1818], ["H", "2i", 0.4659, 0.6472, 0.0155], ["H", "2i", 0.4715, 0.3332, 0.8172], ["H", "2i", 0.4845, 0.724, 0.3908], ["H", "2i", 0.5152, 0.9708, 0.8269]], "relaxed_in": "r²SCAN+rVV10", "starting_structure": "a measured one from the Crystallography Open Database", "slab": {"atoms": 228, "thickness_A": 22.9, "surface_cell": {"a": 6.96, "b": 13.99, "gamma": 85.8}}}, "ground_state": {"method": "r²SCAN+rVV10", "program": "dft", "energy_above_hull_meV_per_atom": 156, "magnetic_order": "none"}, "notes_on_the_results": {"notes": ["Relaxing forms new O–H bonds of 1.05 Å.", "The cut breaks 2.1 Ca–O (2.38 Å) bonds per nm², besides 2.1 H···O (1.51 Å) hydrogen bonds, for the two new faces together.", "Another cut of this face gives 0.29 J/m²."]}, "run_times": {"this_property": ["The learned potential PET-OMat, first guess at the structure, which DFT may not use (76 atoms): 30 s on 4 vCPUs (Intel Xeon).", "The learned potential PET-OMat, screening and relaxations of candidate slabs, 5 runs: from 9 s (at most 128 atoms) to 28 min (at most 200 atoms, 10 faces) on 16 vCPUs (AMD EPYC), summing to 46 min.", "r²SCAN+rVV10 relaxation in a fixed cell, 8 runs (cell with vacuum): from 54 s (76 atoms, 9 k-points, 8 steps) to 4.5 min (228 atoms, 6 k-points, 9 steps) on 16 vCPUs, summing to 18 min.", "r²SCAN+rVV10 single point, 14 runs: from 12 s (76 atoms, 18 k-points) to 78 s (228 atoms, 6 k-points, cell with vacuum) on 16 vCPUs, summing to 10 min.", "r²SCAN+rVV10 single point with band energies, 6 runs: from 10 s (76 atoms, 12 k-points, bands at 1 k-point) to 2.1 min (228 atoms, 6 k-points, bands at 17 k-points, cell with vacuum) on 16 vCPUs, summing to 7.7 min.", "HSE06 single point with band energies (76 atoms, 8 k-points, bands at 1 k-point): 61 s on 32 vCPUs (Intel Xeon).", "HSE06 single point, 3 runs (cell with vacuum): from 49 s (76 atoms, 4 k-points) to 70 s (152 atoms, 2 k-points) on 16 vCPUs, summing to 3.1 min.", "Together these used 23 vCPU-hours.", "These runs were for 4 cuts of its faces together."]}}